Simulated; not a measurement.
{"formula": "SiAs2", "space_group": "Pbam", "property": "lattice thermal conductivity", "of": {"temperature_K": 600}, "method": {"name": "the phonons' Boltzmann equation with three-phonon, four-phonon and isotope scattering, and wave-like tunnelling between branches, on forces from r²SCAN+rVV10", "program": "The DFT code, phono3py 4.13 and FourPhonon 1.3, with our own scripts for the force constants", "known_error": "In our test of r²SCAN+rVV10 near 300 K on 14 crystals of layers or chains, and none of molecules, it was typically a factor of 1.4 from the measured value, and mostly too high."}, "notes": ["The conductivity is a mean over directions, for the perfect lattice as it is at 0 K, whether or not that survives to this temperature.", "The force constants were fitted to the forces in 58 randomly displaced supercells, with Born charges found by perturbation theory with r²SCAN.", "Across weak bonds the value is the least sure: in three layered crystals, other random supercells moved it by 11 to 24%, and the ratio of the best direction to the worst by up to 37%.", "The strongest bonds set the cubic forces' share, which says little of a loosely held atom.", "The carriers' medians are weighted by the heat that each mode carries, and that of the free path needn't be the product of the other two. These medians follow whichever modes still carry the heat, so more scattering can raise them.", "The carriers' speed along a direction is only its part that way, and the figures that name no direction are of the mean.", "Branches are counted from the lowest at each wavevector.", "The phonons' mesh has 255 wavevectors, and a listed mode's share of the heat is that of all its equivalent wavevectors together. The modes nearest Γ also stand for the longer waves that the mesh misses, so their shares, and those of the lowest frequencies, depend on the mesh.", "Tunnelling between branches is in the conductivity, and is left out of the shares of the heat and of the medians.", "The grains' walls are taken to scatter every phonon. The values by axis within one grain have the bulk crystal's tunnelling.", "An element's sites are numbered in the order in which the structure lists them.", "Wavevectors q are in the reciprocal axes of the conventional cell.", "The remaining notes are on the crystal's structure and ground state.", "The gap in r²SCAN+rVV10 is typically 20 to 30% too narrow, by our tests."], "values": {"conductivity_W_per_m_K": 7.5, "conductivity_by_axis_W_per_m_K": {"a": 2.6, "b": 0.87, "c": 19}, "isotopically_pure_conductivity_W_per_m_K": 7.6, "conductivity_in_100_nm_grains_W_per_m_K": 4.9, "conductivity_by_axis_within_one_100_nm_grain_W_per_m_K": {"a": 1.7, "b": 0.57, "c": 13}, "frequency_below_which_heat_is_carried_in_100_nm_grains_cm-1": {"50%": 71, "90%": 134}, "percent_of_heat_by_the_lowest_three_branches_in_100_nm_grains": 26, "lattice_thermal_diffusivity_mm2_per_s": 4.4, "isochoric_heat_capacity_MJ_per_m3_K": 1.73, "heat_carriers": {"median_free_path_nm": 39, "median_speed_km_per_s": 2.1, "median_lifetime_ps": 16, "percent_of_heat_capacity_that_carries_half_the_heat": 3.2}, "heat_carriers_along_the_best_direction": {"median_speed_km_per_s": 2.0, "median_lifetime_ps": 15, "percent_of_heat_capacity_that_carries_half_the_heat": 2.9}, "heat_carriers_along_the_worst_direction": {"median_speed_km_per_s": 0.88, "median_lifetime_ps": 26, "percent_of_heat_capacity_that_carries_half_the_heat": 0.36}, "frequency_below_which_heat_is_carried_cm-1": {"50%": 64, "90%": 126}, "percent_of_heat_by_frequency_cm-1": {"0 to 20": 8, "20 to 40": 20, "40 to 60": 17, "60 to 80": 20, "80 to 100": 12, "100 to 120": 10, "120 to 140": 8, "140 to 160": 3, "over 160": 3}, "percent_of_heat_by_branch": {"1": 12, "2": 12, "3": 7, "4": 10, "5": 6, "6": 4, "7 to 72": 49}, "modes_that_carry_the_most_heat": [{"branch": 4, "at": "q = (0, 1/3, 1/17)", "equivalent_wavevectors": 4, "frequency_cm-1": 33, "speed_km_per_s": 5.0, "lifetime_ps": 38, "percent_of_heat": 3.0}, {"branch": 5, "at": "q = (1/5, 1/3, 1/17)", "equivalent_wavevectors": 8, "frequency_cm-1": 40, "speed_km_per_s": 4.1, "lifetime_ps": 26, "percent_of_heat": 2.4}, {"branch": 4, "at": "q = (1/5, 0, 1/17)", "equivalent_wavevectors": 4, "frequency_cm-1": 38, "speed_km_per_s": 4.5, "lifetime_ps": 40, "percent_of_heat": 2.3}, {"branch": 2, "at": "q = (0, 0, 1/17)", "equivalent_wavevectors": 2, "frequency_cm-1": 16, "speed_km_per_s": 3.1, "lifetime_ps": 110, "percent_of_heat": 1.4}, {"branch": 2, "at": "q = (1/5, 0, 1/17)", "equivalent_wavevectors": 4, "frequency_cm-1": 17, "speed_km_per_s": 2.2, "lifetime_ps": 96, "percent_of_heat": 1.3}, {"branch": 3, "at": "q = (1/5, 0, 0)", "equivalent_wavevectors": 2, "frequency_cm-1": 19, "speed_km_per_s": 2.8, "lifetime_ps": 82, "percent_of_heat": 1.1}, {"branch": 1, "at": "q = (1/5, 1/3, 1/17)", "equivalent_wavevectors": 8, "frequency_cm-1": 20, "speed_km_per_s": 1.9, "lifetime_ps": 50, "percent_of_heat": 1.0}, {"branch": 6, "at": "q = (1/5, 1/3, 1/17)", "equivalent_wavevectors": 8, "frequency_cm-1": 44, "speed_km_per_s": 3.7, "lifetime_ps": 16, "percent_of_heat": 0.9}], "heat_capacity_weighted_anharmonic_linewidth_percent_of_frequency": 1.1, "cubic_forces_at_classical_thermal_displacements_percent_of_harmonic": 20, "four_phonon_percent_of_heat_carrying_phonons_scattering": 13, "tunnelling_percent_of_conductivity": 1}, "structure": {"cell": {"a": 10.171, "b": 15.047, "c": 3.65}, "sites": [["Si", "4g", 0.0918, 0.1462, 0], ["Si", "4h", 0.1897, 0.7641, 0.5], ["As", "4g", 0.1671, 0.2942, 0], ["As", "4g", 0.2277, 0.5449, 0], ["As", "4h", 0.0472, 0.8896, 0.5], ["As", "4h", 0.0983, 0.6141, 0.5]], "relaxed_in": "r²SCAN+rVV10", "starting_structure": "a calculated one from the Materials Project"}, "ground_state": {"method": "r²SCAN+rVV10", "program": "dft", "energy_above_hull_meV_per_atom": 0, "magnetic_order": "none"}, "notes_on_the_results": {"notes": ["The conductivity would be 21% higher without four-phonon scattering, and 16% lower in the relaxation-time approximation.", "Our own correction for the longest sound waves, which phono3py's mesh samples poorly, gives 6% of the conductivity.", "By the fitted force constants, the lowest optical mode at Γ is 19 cm⁻¹, moving the atoms mostly along c, with 84% of its kinetic energy on As (22% on As1 and 21% on As4) and 16% on Si; and the lowest mode of the waves that double the cell, at q = (0, 1/2, 0), is 12 cm⁻¹, moving the atoms mostly along c, with 84% of its kinetic energy on As (22% on As1 and 21% on As4) and 16% on Si. Under 40 cm⁻¹ the fit can be off by tens of cm⁻¹, and can hide a weak instability.", "A separate calculation of its harmonic spectrum, by frozen waves, found no imaginary mode at its own wavevectors."]}, "run_times": {"this_property": ["Drawing of randomly displaced supercells: 2 s on 4 vCPUs (AMD EPYC).", "r²SCAN+rVV10 single point, 32 runs: from 49 s (72 atoms, 5 k-points) to 10 min (120 atoms, 4 k-points) on 4 vCPUs, summing to 77 min.", "r²SCAN+rVV10 single point, 23 runs: from 16 s (120 atoms, 2 k-points) to 59 s (120 atoms, 2×2×2 k-mesh) on 16 vCPUs, summing to 12 min.", "r²SCAN+rVV10 single point, 7 runs: from 3 s (120 atoms, 2 k-points) to 4 s (120 atoms, 2×2×2 k-mesh) on one H100 GPU, summing to 24 s.", "r²SCAN DFPT permittivity and Born charges with their ground state (24 atoms, 40 k-points, further k-points of its own for the field's response): 92 s on 16 vCPUs (AMD EPYC).", "phono3py and FourPhonon, phonon Boltzmann transport with three-phonon scattering and randomly sampled four-phonon processes, after a fit of force constants to given forces (24 atoms, 255 three-phonon q-points): 3.4 min on 16 vCPUs (Intel Xeon).", "Together these used 9.8 vCPU-hours and 24 s of an H100."]}}